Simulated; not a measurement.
{"formula": "Ni4Cu2Zn", "space_group": "C2/m", "property": "relaxed structure and formation energy", "method": {"name": "r²SCAN", "program": "dft", "known_error": "On magnetic metals in our tests, it missed measured formation enthalpies by 0.08 eV per atom and volumes by 2% on average. Its competing phases and elements may have used any of our builds. Put on one zero, their energies agreed within 0.13 meV per atom in nine of ten, but about one magnetic run in fifty ended in another state."}, "notes": ["A learned potential took the relaxation's first steps, and DFT finished it. No distortion of lower symmetry was looked for, except any that an order of spins or orbitals brings, so the crystal may be unstable against one.", "The hull is built from a list of measured and predicted phases of these elements, in the same method. Most of those were relaxed by a learned potential and then loosely by DFT, which in a few left the potential's cell as it was.", "In our tests the cohesive energies of 22 transition metals missed by 0.4 eV per atom on average, and a compound carries its elements' errors in proportion.", "The states at the Fermi level are averaged over about 0.1 eV.", "A label such as Ni1 counts that element's sites, in the structure's order.", "The formation energy is relative to ferromagnetic fcc Ni, fcc Cu and hcp Zn.", "Our list of phases has no other structure of this formula, so none was compared."], "caution": "Some of these results are doubtful; see the notes after them.", "values": {"formation_energy_eV_per_atom": -0.025, "energy_above_hull_meV_per_atom": 48, "cohesive_energy_eV_per_atom": 4.01, "band_gap_eV": 0.0, "states_at_fermi_level_per_eV_per_atom": 0.72, "unenhanced_sommerfeld_coefficient_mJ_per_K2_per_mol_of_atoms": 1.7, "density_g_per_cm3": 9.19, "volume_Å3_per_atom": 11.02, "magnetic_order": "ferromagnetic", "kind_of_order_is_decided_in_this_method": false, "net_moment_μB_per_formula_unit": 1.4, "dimensions_of_bonding": 3, "is_polar": false, "nearest_neighbours_Å": {"Cu–Cu": 2.48, "Ni–Ni": 2.48, "Ni–Zn": 2.48}, "neighbours": {"Ni1": "6 Ni at 2.48 to 2.51 Å, 3 Zn (1 at 2.48 and 2 at 2.50 Å) and 3 Cu (1 at 2.50 and 2 at 2.52 Å) [cuboctahedron]", "Ni2": "5 Ni (2 at 2.49, 2 at 2.50 and 1 at 2.51 Å), 5 Cu at 2.50 Å and 2 Zn at 2.50 Å [cuboctahedron]", "Cu": "3 Cu (2 at 2.48 and 1 at 2.50 Å), 8 Ni (6 at 2.50 and 2 at 2.52 Å) and 1 Zn at 2.51 Å [cuboctahedron]", "Zn": "10 Ni (2 at 2.48 and 8 at 2.50 Å) and 2 Cu at 2.51 Å [cuboctahedron]"}, "shortest_distances_of_other_pairs_Å": {"Zn–Zn": 3.54}, "lowest_mixture_of_other_formulas": [{"formula": "Ni", "share_of_atoms": 0.429}, {"formula": "NiZn", "space_group": "P4/mmm", "share_of_atoms": 0.286, "formation_energy_eV_per_atom": -0.254, "structure_is_from": "the Materials Project"}, {"formula": "Cu", "share_of_atoms": 0.286}], "energy_above_that_mixture_meV_per_atom": 48}, "structure": {"cell": {"a": 7.874, "b": 3.537, "c": 5.599, "beta": 98.27}, "sites": [["Ni", "4i", 0.2843, 0, 0.8597], ["Ni", "4i", 0.4293, 0, 0.286], ["Cu", "4i", 0.1437, 0, 0.4308], ["Zn", "2a", 0, 0, 0]], "relaxed_in": "r²SCAN", "before_relaxation": {"source": "a calculated one from the Alexandria database", "space_group": "C2/m", "cell": {"a": 7.973, "b": 3.58, "c": 5.677, "beta": 98.37}, "sites": [["Ni", "4i", 0.2848, 0, 0.8586], ["Ni", "4i", 0.4283, 0, 0.2858], ["Cu", "4i", 0.1434, 0, 0.4313], ["Zn", "2a", 0, 0, 0]]}}, "notes_on_the_results": {"notes": ["The relaxed crystal is itself among the listed phases, one from Alexandria.", "The magnetic order is undecided, since the lowest states are too close to rank with confidence. DFT often gives a metal weak moments that the real one lacks, so this one's may not be real."]}, "run_times": {"relaxation_and_ground_state": ["The learned potential PET-OMat, first guess at the structure, which DFT may not use (7 atoms): 6 s on 4 vCPUs (Intel Xeon).", "r²SCAN single point, 2 runs (7 atoms): 13 s (120 k-points, spin-polarised) and 14 s (576 k-points, light settings) on 4 vCPUs (AMD EPYC).", "r²SCAN single point, 17 runs (spin-polarised): from 13 s (14 atoms, 288 k-points, light settings) to 52 s (14 atoms, 720 k-points) on 16 vCPUs, summing to 8.4 min.", "r²SCAN relaxation, 2 runs (spin-polarised, 5 steps): 21 s (7 atoms, 576 k-points) and 52 s (14 atoms, 720 k-points) on 16 vCPUs (AMD EPYC).", "r²SCAN single point, 11 runs (spin-polarised, light settings): from 29 s (7 atoms, 576 k-points) to 7.0 min (14 atoms, 288 k-points) on 16 vCPUs, summing to 26 min.", "r²SCAN single point, 2 runs (14 atoms, 288 k-points, spin-polarised, light settings): 2.2 to 5.3 min each on 32 vCPUs (AMD EPYC).", "r²SCAN single point with band energies, 2 runs (7 atoms, 1,440 k-points, bands at 399 k-points, spin-polarised): 35 to 37 s each on 16 vCPUs (AMD EPYC).", "Together these used 14 vCPU-hours."]}}